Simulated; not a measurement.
{"formula": "CdSnAsP", "space_group": "Cc", "property": "Bader charges", "method": {"name": "r²SCAN+rVV10, with Bader's analysis of the density", "program": "our DFT code", "known_error": "In our tests on over 100 crystals, our DFT code's and VASP's mean charges of an element differed by 0.01 e in the median, and by about 0.3 e at most, in perchlorates, where our DFT code's match a calculation with all the electrons."}, "notes": ["A Bader charge is not an oxidation state: in a salt it's usually smaller, and in an alloy it also counts how the atoms share the space.", "Our own script averages the atoms' charges, and gives any maximum of the density on a bond between two like atoms of a non-metal or metalloid to those atoms.", "The values leave out spin–orbit coupling."], "caution": "The crystal's structure or ground state is in some doubt; see the notes after the results.", "values": {"mean_charges_e": {"Cd": 0.6, "Sn": 0.95, "As": -0.71, "P": -0.84}, "mean_basin_volumes_Å3": {"Cd": 22.5, "Sn": 23.7, "As": 31.2, "P": 28.8}}, "structure": {"cell": {"a": 8.501, "b": 8.502, "c": 7.228, "beta": 125.65}, "sites": [["Cd", "4a", 0, 0.1354, 0], ["Sn", "4a", 0.0113, 0.3777, 0.5008], ["As", "4a", 0.1341, 0.1243, 0.7497], ["P", "4a", 0.1296, 0.3808, 0.2514]], "relaxed_in": "r²SCAN+rVV10", "starting_structure": "a calculated one from the Open Quantum Materials Database"}, "ground_state": {"method": "r²SCAN+rVV10", "program": "our DFT code", "energy_above_hull_meV_per_atom": 2, "magnetic_order": "none"}, "notes_on_the_results": {"notes": ["The remaining notes are on the crystal's structure and ground state.", "In r²SCAN+rVV10, a gap as narrow as this crystal's is often half the real one, or less."]}, "run_times": {"this_property": ["Our DFT code, r²SCAN+rVV10 single point with Bader charges (8 atoms, 180 k-points): 34 s on 4 vCPUs (AMD EPYC)."]}}